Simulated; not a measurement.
{"material": "amorphous Zr₅₂Pb₄₈ oxide", "family": "optical oxide films and glasses", "design": {"base": "Zr", "second": "Pb", "second_percent": 48, "third": null, "third_percent": 0, "fourth": null, "fourth_percent": 0}, "nominal_atomic_percent": {"O": 60.32, "Pb": 19.05, "Zr": 20.63}, "method": "One cell of this glass, which learned potentials quenched from the melt and DFT then relaxed. One cell's values scatter about the glass's. Springs kept the hot anions from pairing. So fast a quench leaves more disorder than a real glass has, and the composition may really crystallise or unmix. VASP then calculated the cells in r²SCAN+rVV10 at one k-point, without spin. A cell counts as relaxed if no force is over 0.15 eV/Å. A learned potential proposes how the ions follow a strain or a field, and directions in which it slides are pinned. That can leave one cell's modulus a fifth too high. The moduli are Voigt's averages, an upper bound. Neighbours are counted within 1.32 times the cation's usual distance to its three nearest anions, and their means are over the cations. The mean bond length averages each kind of bond's median. The formation energy is from the elements' crystals and molecules, whose runs had their own cutoff and k-meshes, with no correction. The electrons' responses are plain r²SCAN's. The spectrum is of independent electrons on a finer mesh, with the empty bands raised by HSE06's shift. Tauc's line is fitted where α is 30,000 to 200,000 per cm, and no gap is given where it ends well below the cells' lowest transitions. The index is at 633 nm, from ε∞ in a finite field, with that spectrum's dispersion.", "check_against_measurements": {"summary": "Against measurements on dense films and bulk glasses of oxides and oxynitrides, this method's mean error, and its root-mean-square error in a change, were: density 1% low and 5% (45 cases); Young's modulus 18% low and 21% (29 cases); index 1% high and 3% (34 cases); dielectric constant κ 3% low and 37% (76 cases); Tauc gap 13% low and 23% (31 cases, and 1 with no value). Over amorphous materials of all sorts, they were 1% high and 2% for 50 bond lengths, and 1% high and 13% for 53 coordination numbers. No formation energy or thermal conductivity was compared.", "properties": {"density": {"bar": "met", "least_change_taken_as_resolved": "12%"}, "Young's modulus": {"bar": "missed, with an error in a change of 21% (23% among films), against a bar of 11% and 64% for predicting no change", "least_change_taken_as_resolved": "26%"}, "refractive index": {"bar": "missed, with an error in a change of 4.1% among films, against a bar of 3.5% and 19% for predicting no change", "least_change_taken_as_resolved": "7%"}, "dielectric constant κ": {"bar": "missed, with an error in a change of 37% (45% among films), against a bar of 15% and 90% for predicting no change", "least_change_taken_as_resolved": "57%"}, "Tauc gap": {"bar": "missed, with an error in a change of 23%, against a bar of 9% and 39% for predicting no change", "least_change_taken_as_resolved": "26%"}, "mean bond length": {"bar": "missed, with an error in a change of 2.7% among films, against a bar of 2% and 22% for predicting no change", "least_change_taken_as_resolved": "4%"}, "mean coordination number": {"bar": "missed, with an error in a change of 13% (15% among films), against a bar of 10% and 69% for predicting no change", "least_change_taken_as_resolved": "17%"}}}, "known_limit": "In the comparison with measurements, five of nine films with much La or Zr had a calculated κ of 1.6 to 1.8 times the measured one, though two of LaLuO₃ had a third too little. So a rise in κ that comes from adding either may not be real.", "atoms_in_the_cell": {"O": 61, "Pb": 19, "Zr": 21}, "density_g_per_cm3": 6.842, "youngs_modulus_gpa": 66.927, "mean_coordination": 5.475, "mean_bond_length_angstrom": 2.238, "formation_energy_ev_per_atom": -2.71, "static_dielectric_constant": 23.127, "refractive_index": 2.285, "tauc_gap_ev": 3.456, "bulk_modulus_gpa": 58.258, "shear_modulus_gpa": 25.573, "electronic_dielectric_constant": 4.913, "hse06_gap_between_levels_at_gamma_ev": 3.375, "failures": [], "structure_from_the_learned_potential": {"cubic_cell_side_angstrom": 11.968, "positions_angstrom": {"O": [[0.183, 8.591, 8.892], [6.781, 3.235, 3.335], [6.031, 1.192, 1.99], [3.435, 2.002, 9.185], [4.836, 4.426, 8.024], [11.776, 1.817, 8.889], [8.417, 2.206, 5.159], [11.184, 1.018, 5.99], [2.844, 10.066, 3.623], [6.076, 10.294, 1.589], [10.872, 1.368, 0.465], [3.559, 9.983, 1.089], [3.153, 6.98, 8.267], [5.047, 7.205, 1.307], [3.617, 11.626, 11.126], [9.775, 3.534, 10.91], [6.259, 5.12, 0.364], [10.794, 11.075, 9.71], [9.96, 3.457, 6.897], [6.695, 3.742, 6.296], [8.119, 4.427, 8.484], [4.058, 5.038, 10.617], [8.914, 5.562, 1.133], [10.54, 7.548, 11.323], [4.223, 3.611, 2.321], [6.543, 8.352, 2.996], [5.213, 6.548, 6.389], [9.985, 10.324, 3.443], [0.538, 11.686, 2.578], [6.211, 11.934, 11.148], [11.497, 4.473, 1.312], [1.222, 9.458, 11.378], [1.92, 4.441, 7.953], [7.204, 7.453, 11.688], [0.751, 9.058, 5.698], [6.256, 6.569, 9.28], [7.79, 6.167, 6.016], [3.369, 3.906, 5.381], [9.979, 1.754, 2.988], [8.72, 8.282, 1.904], [6.524, 2.309, 9.167], [8.496, 11.678, 1.791], [0.183, 3.74, 5.23], [2.178, 6.406, 5.422], [8.91, 1.001, 8.135], [3.164, 9.257, 6.537], [4.891, 2.48, 11.764], [0.772, 11.399, 7.688], [9.718, 4.56, 4.358], [4.635, 8.314, 4.528], [7.374, 11.652, 4.173], [2.741, 7.654, 2.762], [6.871, 5.909, 3.56], [8.039, 2.645, 1.102], [3.241, 7.435, 11.324], [7.742, 9.077, 5.084], [2.994, 9.853, 9.049], [5.249, 8.95, 10.682], [10.951, 10.441, 0.454], [9.778, 10.571, 6.698], [3.333, 0.77, 1.971]], "Pb": [[8.797, 5.993, 10.734], [4.718, 2.479, 4.257], [2.804, 2.567, 0.858], [4.725, 8.58, 7.98], [7.59, 10.98, 6.317], [1.77, 2.214, 7.459], [1.17, 9.53, 1.827], [11.001, 3.868, 9.09], [10.767, 6.711, 1.538], [8.037, 1.311, 10.674], [10.416, 8.996, 5.232], [4.717, 0.031, 9.277], [2.194, 0.156, 3.881], [7.265, 9.782, 11.457], [1.983, 6.055, 9.866], [3.059, 6.046, 1.295], [1.773, 4.66, 4.013], [0.288, 0.504, 10.812], [10.876, 5.411, 6.087]], "Zr": [[10.763, 0.057, 7.756], [10.471, 2.463, 4.93], [4.567, 8.847, 2.504], [10.08, 3.224, 0.886], [10.599, 11.751, 1.881], [7.839, 1.309, 3.033], [3.245, 9.534, 11.031], [3.349, 5.396, 6.88], [4.78, 3.306, 9.744], [6.472, 7.46, 4.901], [7.77, 4.433, 4.687], [7.288, 6.82, 1.663], [7.993, 9.951, 2.948], [6.075, 3.338, 1.263], [11.347, 9.263, 10.648], [5.298, 6.762, 11.059], [4.896, 11.853, 0.852], [8.074, 2.71, 7.457], [1.418, 9.58, 7.663], [6.587, 5.482, 7.619], [2.529, 8.391, 4.872]]}}, "structure_relaxed_by_dft": {"cubic_cell_side_angstrom": 11.834, "positions_angstrom": {"O": [[0.341, 8.357, 8.854], [6.735, 3.209, 3.287], [5.913, 1.17, 2.05], [3.333, 2.037, 9.102], [4.731, 4.435, 7.992], [11.616, 1.807, 8.749], [8.319, 2.136, 5.054], [11.117, 0.931, 5.855], [2.831, 9.98, 3.552], [6.035, 10.15, 1.535], [10.744, 1.339, 0.391], [3.526, 9.895, 1.051], [3.034, 7.054, 8.109], [4.912, 7.004, 1.282], [3.551, 11.585, 10.983], [9.667, 3.505, 10.836], [6.36, 5.024, 0.325], [10.639, 10.907, 9.567], [9.798, 3.398, 6.781], [6.576, 3.653, 6.251], [8.048, 4.364, 8.441], [4.072, 4.996, 10.657], [8.924, 5.371, 1.205], [10.507, 7.384, 11.228], [4.146, 3.598, 2.331], [6.488, 8.2, 2.903], [5.149, 6.484, 6.331], [9.883, 10.251, 3.413], [0.537, 11.602, 2.525], [6.156, 11.812, 11.049], [11.538, 4.333, 1.361], [1.188, 9.485, 11.222], [1.76, 4.469, 7.852], [7.12, 7.432, 11.656], [0.739, 9.008, 5.634], [6.227, 6.529, 9.2], [7.739, 6.076, 5.971], [3.344, 3.889, 5.356], [9.886, 1.793, 2.892], [8.769, 8.032, 2.058], [6.433, 2.303, 9.094], [8.383, 11.541, 1.731], [0.242, 3.631, 5.2], [2.074, 6.349, 5.357], [8.788, 0.904, 7.987], [3.176, 9.27, 6.395], [4.794, 2.376, 11.674], [0.808, 11.292, 7.677], [9.675, 4.507, 4.253], [4.581, 8.189, 4.44], [7.271, 11.468, 4.116], [2.657, 7.562, 2.708], [6.764, 5.777, 3.548], [7.91, 2.527, 1.037], [3.113, 7.411, 11.145], [7.676, 8.946, 5.014], [3.042, 9.86, 8.889], [5.181, 8.873, 10.51], [10.747, 10.243, 0.457], [9.689, 10.352, 6.62], [3.25, 0.776, 1.978]], "Pb": [[8.649, 5.799, 10.627], [4.691, 2.442, 4.292], [2.673, 2.542, 0.85], [4.747, 8.56, 7.843], [7.507, 10.854, 6.273], [1.715, 2.208, 7.309], [1.146, 9.443, 1.808], [10.864, 3.857, 8.981], [10.717, 6.67, 1.601], [8.081, 1.287, 10.711], [10.296, 8.814, 5.098], [4.706, 0.13, 9.123], [2.15, 0.182, 3.897], [7.205, 9.713, 11.246], [1.581, 6.357, 9.634], [2.835, 5.954, 1.127], [1.787, 4.612, 3.909], [0.377, 0.505, 10.616], [10.837, 5.362, 6.028]], "Zr": [[10.639, 0.018, 7.632], [10.395, 2.42, 4.864], [4.516, 8.696, 2.421], [10.014, 3.227, 0.981], [10.475, 11.646, 1.828], [7.74, 1.285, 3.008], [3.199, 9.512, 10.867], [3.244, 5.375, 6.843], [4.694, 3.31, 9.702], [6.408, 7.348, 4.839], [7.741, 4.35, 4.673], [7.274, 6.633, 1.666], [7.901, 9.809, 2.897], [5.965, 3.287, 1.266], [11.17, 9.161, 10.56], [5.212, 6.718, 10.965], [4.819, 11.744, 0.848], [7.924, 2.628, 7.435], [1.47, 9.481, 7.566], [6.505, 5.421, 7.561], [2.497, 8.307, 4.781]]}}, "run_times": ["melt and quench on the learned potential PET-MAD-S 1.6 (with VASP's single points, to correct its pressure), 6 runs (98 to 101 atoms): 6,055 to 10,323 s each on 4 vCPUs (AMD EPYC).", "r²SCAN+rVV10 relaxation in VASP, 6 runs (98 to 101 atoms): 466 to 2,750 s each on 16 vCPUs (AMD EPYC, Intel Xeon).", "r²SCAN response to a field in VASP, 4 runs (98 to 101 atoms): 2,060 to 5,992 s each on 16 vCPUs (AMD EPYC, Intel Xeon).", "r²SCAN response to a field in VASP (again, by damped steps, as the Born charges had missed their sum rule), 3 runs (98 to 101 atoms): 5,328 to 7,805 s each on 16 vCPUs (AMD EPYC).", "r²SCAN+rVV10 force constants in VASP, 3 runs (98 to 101 atoms): 694 to 845 s each on 16 vCPUs (AMD EPYC, Intel Xeon).", "r²SCAN+rVV10 elastic constants in VASP, 6 runs (98 to 101 atoms): 989 to 2,576 s each on 16 vCPUs (AMD EPYC, Intel Xeon).", "HSE06 levels in VASP, 4 runs (98 to 101 atoms): 377 to 526 s each on 16 vCPUs (AMD EPYC, Intel Xeon).", "r²SCAN optical spectrum in VASP, 4 runs (98 to 101 atoms): 713 to 1,799 s each on 16 vCPUs (AMD EPYC, Intel Xeon).", "r²SCAN response to a field in VASP (again, by damped steps, as the Born charges had missed their sum rule), with no result: 3,591 s on 16 vCPUs (Intel Xeon)."]}